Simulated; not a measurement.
{"material": "amorphous Nb₀.₇Al₀.₃O₂.₂ on 4H-SiC", "family": "amorphous insulators on GaN and silicon carbide", "design": {"channel": "4H-SiC", "host": "Nb", "guest": "Al", "share": 0.3, "nitrogen": 0}, "what": "one periodic stack of amorphous Nb₀.₇Al₀.₃O₂.₂ and 4H-SiC(0001), with two interfaces", "formula": "Al9Nb21C120H24O78Si120", "method": "Quenched from the melt with the learned potential PET-MAD, and partly relaxed in r²SCAN with the channel's inner planes held. The barriers use this stack's line-up, HSE06 edges for the channel, and dielectric-dependent PBE0 edges for the vibrating glass. The channel is two mirrored halves, whose backs are capped with hydrogen and face each other across a gap.", "check_against_measurements": {"summary": "Barriers for holes were compared with 18 photoemission values from three groups, mostly of simple oxides on GaN. A change of insulator within one group's values was 0.63 eV off, against 1.03 eV for predicting no change, but among the metal oxides alone it was hardly better than predicting no change. Barriers for electrons failed the same check (1.6 eV off, no better than no change), and oxynitrides, the interface's own dipole and the other properties are unchecked.", "properties": {"barrier for holes": {"bar": "missed, with an error in a change of 0.63 eV, where 0.5 was allowed and predicting no change gives 1.03", "least_change_taken_as_resolved": "0.65 eV"}}, "failed": {"barrier for electrons": "an error in a change of 1.63 eV, against a bar of 0.50 and 1.60 for predicting no change"}}, "known_limit": "Against 12 measured cases on GaN and SiC, ten of this method's conduction edges were within about 0.8 eV, as often high as low. MgO's was about 3 eV too low, and that of an oxide of Al and Ti 1.5 eV too high. So a change in the barrier for electrons between insulators was no better than predicting none.", "caveats": ["By our own rule, a cell is partly crystallised if its cations' strongest Bragg peak is over half a perfect crystal's. Glassy ones have 0.15 to 0.4 of it, and some lie between.", "The hybrid's gaps of these glasses can miss those of real films by about 2 eV either way. Silica's is 9.9 eV against a measured 8.9 (Afanas'ev and Stesmans, 2000), and MgO's barriers on GaN are 2.3 eV for holes and 0.1 for electrons, against a measured 1.2 and 2.8 (Supardan and colleagues, 2019)."], "quench_ps": 13.8, "partly_crystallised": false, "strongest_bragg_peak_of_the_cations": 0.252, "barriers_ev": {"electrons": 0.173, "holes": 2.485}, "r2scan_gap_at_one_k_point_ev": 1.127, "largest_force_left_ev_angstrom": 0.467, "structure_from_learned_potential": {"lattice_angstrom": [[9.228, 5.328, 0.0], [-9.228, 5.328, 0.0], [0.0, 0.0, 47.715]], "sites_fractional": [["Si", 0.9997, 0.5036, 0.5728], ["Si", 0.17, 0.8382, 0.5736], ["Si", 0.0027, 0.0095, 0.5765], ["Si", 0.1668, 0.3375, 0.5726], ["Si", 0.3327, 0.6676, 0.5721], ["Si", 0.3343, 0.1679, 0.5736], ["Si", 0.4976, 0.4983, 0.574], ["Si", 0.6653, 0.8328, 0.5738], ["Si", 0.5032, 0.0021, 0.5738], ["Si", 0.6734, 0.3398, 0.5761], ["Si", 0.829, 0.6687, 0.5747], ["Si", 0.8387, 0.1723, 0.5752], ["C", 0.1676, 0.6703, 0.5607], ["C", 0.3367, 0.0032, 0.5607], ["C", 0.1685, 0.1692, 0.5609], ["C", 0.3347, 0.5025, 0.5604], ["C", 0.5009, 0.8353, 0.5604], ["C", 0.5028, 0.3343, 0.5619], ["C", 0.6636, 0.6667, 0.5608], ["C", 0.8334, 0.0018, 0.5623], ["C", 0.67, 0.1708, 0.5625], ["C", 0.8331, 0.5049, 0.5608], ["C", 0.9998, 0.8378, 0.5632], ["C", 1.0, 0.3366, 0.56], ["Si", 0.1666, 0.6673, 0.5212], ["Si", 0.3341, 0.0007, 0.5213], ["Si", 0.1666, 0.1665, 0.5215], ["Si", 0.3337, 0.5004, 0.5211], ["Si", 0.5004, 0.8338, 0.5212], ["Si", 0.5009, 0.3335, 0.5219], ["Si", 0.666, 0.6664, 0.5215], ["Si", 0.8336, 0.0004, 0.5221], ["Si", 0.6675, 0.1678, 0.5222], ["Si", 0.8326, 0.5006, 0.5216], ["Si", 0.9996, 0.8343, 0.5224], ["Si", 0.9994, 0.3334, 0.5212], ["C", 0.1667, 0.5, 0.5085], ["C", 0.3333, 0.8333, 0.5085], ["C", 0.1667, 1.0, 0.5085], ["C", 0.3333, 0.3333, 0.5085], ["C", 0.5, 0.6667, 0.5085], ["C", 0.5, 0.1667, 0.5085], ["C", 0.6667, 0.5, 0.5085], ["C", 0.8333, 0.8333, 0.5085], ["C", 0.6667, 1.0, 0.5085], ["C", 0.8333, 0.3333, 0.5085], ["C", 0.0, 0.6667, 0.5085], ["C", 0.0, 0.1667, 0.5085], ["Si", 0.1667, 0.5, 0.4688], ["Si", 0.3333, 0.8333, 0.4688], ["Si", 0.1667, 1.0, 0.4688], ["Si", 0.3333, 0.3333, 0.4688], ["Si", 0.5, 0.6667, 0.4688], ["Si", 0.5, 0.1667, 0.4688], ["Si", 0.6667, 0.5, 0.4688], ["Si", 0.8333, 0.8333, 0.4688], ["Si", 0.6667, 1.0, 0.4688], ["Si", 0.8333, 0.3333, 0.4688], ["Si", 0.0, 0.6667, 0.4688], ["Si", 0.0, 0.1667, 0.4688], ["C", 0.1667, 0.6667, 0.4556], ["C", 0.3333, 0.0, 0.4556], ["C", 0.1667, 0.1667, 0.4556], ["C", 0.3333, 0.5, 0.4556], ["C", 0.5, 0.8333, 0.4556], ["C", 0.5, 0.3333, 0.4556], ["C", 0.6667, 0.6667, 0.4556], ["C", 0.8333, 0.0, 0.4556], ["C", 0.6667, 0.1667, 0.4556], ["C", 0.8333, 0.5, 0.4556], ["C", 0.0, 0.8333, 0.4556], ["C", 0.0, 0.3333, 0.4556], ["Si", 0.1667, 0.6667, 0.416], ["Si", 0.3333, 0.0, 0.416], ["Si", 0.1667, 0.1667, 0.416], ["Si", 0.3333, 0.5, 0.416], ["Si", 0.5, 0.8333, 0.416], ["Si", 0.5, 0.3333, 0.416], ["Si", 0.6667, 0.6667, 0.416], ["Si", 0.8333, 0.0, 0.416], ["Si", 0.6667, 0.1667, 0.416], ["Si", 0.8333, 0.5, 0.416], ["Si", 0.0, 0.8333, 0.416], ["Si", 0.0, 0.3333, 0.416], ["C", 1.0, 0.5, 0.4029], ["C", 0.1667, 0.8333, 0.4029], ["C", 0.0, 0.0, 0.4029], ["C", 0.1667, 0.3333, 0.4029], ["C", 0.3333, 0.6667, 0.4029], ["C", 0.3333, 0.1667, 0.4029], ["C", 0.5, 0.5, 0.4029], ["C", 0.6667, 0.8333, 0.4029], ["C", 0.5, 1.0, 0.4029], ["C", 0.6667, 0.3333, 0.4029], ["C", 0.8333, 0.6667, 0.4029], ["C", 0.8333, 0.1667, 0.4029], ["Si", 1.0, 0.5, 0.3633], ["Si", 0.1667, 0.8333, 0.3633], ["Si", 0.0, 0.0, 0.3633], ["Si", 0.1667, 0.3333, 0.3633], ["Si", 0.3333, 0.6667, 0.3633], ["Si", 0.3333, 0.1667, 0.3633], ["Si", 0.5, 0.5, 0.3633], ["Si", 0.6667, 0.8333, 0.3633], ["Si", 0.5, 1.0, 0.3633], ["Si", 0.6667, 0.3333, 0.3633], ["Si", 0.8333, 0.6667, 0.3633], ["Si", 0.8333, 0.1667, 0.3633], ["C", 0.1667, 0.6667, 0.35], ["C", 0.3333, 0.0, 0.35], ["C", 0.1667, 0.1667, 0.35], ["C", 0.3333, 0.5, 0.35], ["C", 0.5, 0.8333, 0.35], ["C", 0.5, 0.3333, 0.35], ["C", 0.6667, 0.6667, 0.35], ["C", 0.8333, 0.0, 0.35], ["C", 0.6667, 0.1667, 0.35], ["C", 0.8333, 0.5, 0.35], ["C", 0.0, 0.8333, 0.35], ["C", 0.0, 0.3333, 0.35], ["H", 0.1667, 0.6667, 0.3276], ["H", 0.3333, 0.0, 0.3276], ["H", 0.1667, 0.1667, 0.3276], ["H", 0.3333, 0.5, 0.3276], ["H", 0.5, 0.8333, 0.3276], ["H", 0.5, 0.3333, 0.3276], ["H", 0.6667, 0.6667, 0.3276], ["H", 0.8333, 0.0, 0.3276], ["H", 0.6667, 0.1667, 0.3276], ["H", 0.8333, 0.5, 0.3276], ["H", 0.0, 0.8333, 0.3276], ["H", 0.0, 0.3333, 0.3276], ["Si", 0.0039, 0.5084, 0.9989], ["Si", 0.1664, 0.8384, 0.0005], ["Si", 0.994, 0.0016, 0.9976], ["Si", 0.1652, 0.3378, 0.9972], ["Si", 0.3375, 0.6748, 0.9991], ["Si", 0.3322, 0.1711, 0.0], ["Si", 0.5065, 0.5085, 0.9981], ["Si", 0.6681, 0.8391, 0.9991], ["Si", 0.5021, 0.0062, 0.0005], ["Si", 0.6696, 0.338, 0.001], ["Si", 0.8334, 0.6684, 0.0028], ["Si", 0.8335, 0.1685, 0.9982], ["C", 0.1701, 0.6724, 0.013], ["C", 0.3341, 0.005, 0.013], ["C", 0.1647, 0.1694, 0.0113], ["C", 0.3356, 0.504, 0.0112], ["C", 0.5026, 0.8396, 0.0129], ["C", 0.5008, 0.3384, 0.0126], ["C", 0.6673, 0.6722, 0.0134], ["C", 0.8324, 0.0031, 0.0132], ["C", 0.6686, 0.1709, 0.0132], ["C", 0.8355, 0.5018, 0.014], ["C", 1.0, 0.8382, 0.0133], ["C", 0.0002, 0.3382, 0.0116], ["Si", 0.1673, 0.6673, 0.0525], ["Si", 0.3334, 0.0008, 0.0528], ["Si", 0.1658, 0.1671, 0.0518], ["Si", 0.3336, 0.5004, 0.0517], ["Si", 0.5007, 0.8346, 0.0526], ["Si", 0.4998, 0.3345, 0.0525], ["Si", 0.6663, 0.6678, 0.0528], ["Si", 0.8332, 0.0004, 0.0523], ["Si", 0.6675, 0.1672, 0.0527], ["Si", 0.834, 0.4997, 0.0532], ["Si", 0.0001, 0.8349, 0.0527], ["Si", 0.0, 0.3341, 0.0517], ["C", 0.1667, 0.5, 0.0658], ["C", 0.3333, 0.8333, 0.0658], ["C", 0.1667, 1.0, 0.0658], ["C", 0.3333, 0.3333, 0.0658], ["C", 0.5, 0.6667, 0.0658], ["C", 0.5, 0.1667, 0.0658], ["C", 0.6667, 0.5, 0.0658], ["C", 0.8333, 0.8333, 0.0658], ["C", 0.6667, 1.0, 0.0658], ["C", 0.8333, 0.3333, 0.0658], ["C", 0.0, 0.6667, 0.0658], ["C", 0.0, 0.1667, 0.0658], ["Si", 0.1667, 0.5, 0.1055], ["Si", 0.3333, 0.8333, 0.1055], ["Si", 0.1667, 1.0, 0.1055], ["Si", 0.3333, 0.3333, 0.1055], ["Si", 0.5, 0.6667, 0.1055], ["Si", 0.5, 0.1667, 0.1055], ["Si", 0.6667, 0.5, 0.1055], ["Si", 0.8333, 0.8333, 0.1055], ["Si", 0.6667, 1.0, 0.1055], ["Si", 0.8333, 0.3333, 0.1055], ["Si", 0.0, 0.6667, 0.1055], ["Si", 0.0, 0.1667, 0.1055], ["C", 0.1667, 0.6667, 0.1188], ["C", 0.3333, 0.0, 0.1188], ["C", 0.1667, 0.1667, 0.1188], ["C", 0.3333, 0.5, 0.1188], ["C", 0.5, 0.8333, 0.1188], ["C", 0.5, 0.3333, 0.1188], ["C", 0.6667, 0.6667, 0.1188], ["C", 0.8333, 0.0, 0.1188], ["C", 0.6667, 0.1667, 0.1188], ["C", 0.8333, 0.5, 0.1188], ["C", 0.0, 0.8333, 0.1188], ["C", 0.0, 0.3333, 0.1188], ["Si", 0.1667, 0.6667, 0.1583], ["Si", 0.3333, 0.0, 0.1583], ["Si", 0.1667, 0.1667, 0.1583], ["Si", 0.3333, 0.5, 0.1583], ["Si", 0.5, 0.8333, 0.1583], ["Si", 0.5, 0.3333, 0.1583], ["Si", 0.6667, 0.6667, 0.1583], ["Si", 0.8333, 0.0, 0.1583], ["Si", 0.6667, 0.1667, 0.1583], ["Si", 0.8333, 0.5, 0.1583], ["Si", 0.0, 0.8333, 0.1583], ["Si", 0.0, 0.3333, 0.1583], ["C", 1.0, 0.5, 0.1714], ["C", 0.1667, 0.8333, 0.1714], ["C", 0.0, 0.0, 0.1714], ["C", 0.1667, 0.3333, 0.1714], ["C", 0.3333, 0.6667, 0.1714], ["C", 0.3333, 0.1667, 0.1714], ["C", 0.5, 0.5, 0.1714], ["C", 0.6667, 0.8333, 0.1714], ["C", 0.5, 1.0, 0.1714], ["C", 0.6667, 0.3333, 0.1714], ["C", 0.8333, 0.6667, 0.1714], ["C", 0.8333, 0.1667, 0.1714], ["Si", 1.0, 0.5, 0.2111], ["Si", 0.1667, 0.8333, 0.2111], ["Si", 0.0, 0.0, 0.2111], ["Si", 0.1667, 0.3333, 0.2111], ["Si", 0.3333, 0.6667, 0.2111], ["Si", 0.3333, 0.1667, 0.2111], ["Si", 0.5, 0.5, 0.2111], ["Si", 0.6667, 0.8333, 0.2111], ["Si", 0.5, 1.0, 0.2111], ["Si", 0.6667, 0.3333, 0.2111], ["Si", 0.8333, 0.6667, 0.2111], ["Si", 0.8333, 0.1667, 0.2111], ["C", 0.1667, 0.6667, 0.2243], ["C", 0.3333, 0.0, 0.2243], ["C", 0.1667, 0.1667, 0.2243], ["C", 0.3333, 0.5, 0.2243], ["C", 0.5, 0.8333, 0.2243], ["C", 0.5, 0.3333, 0.2243], ["C", 0.6667, 0.6667, 0.2243], ["C", 0.8333, 0.0, 0.2243], ["C", 0.6667, 0.1667, 0.2243], ["C", 0.8333, 0.5, 0.2243], ["C", 0.0, 0.8333, 0.2243], ["C", 0.0, 0.3333, 0.2243], ["H", 0.1667, 0.6667, 0.2467], ["H", 0.3333, 0.0, 0.2467], ["H", 0.1667, 0.1667, 0.2467], ["H", 0.3333, 0.5, 0.2467], ["H", 0.5, 0.8333, 0.2467], ["H", 0.5, 0.3333, 0.2467], ["H", 0.6667, 0.6667, 0.2467], ["H", 0.8333, 0.0, 0.2467], ["H", 0.6667, 0.1667, 0.2467], ["H", 0.8333, 0.5, 0.2467], ["H", 0.0, 0.8333, 0.2467], ["H", 0.0, 0.3333, 0.2467], ["Nb", 0.1394, 0.3355, 0.8708], ["O", 0.7992, 0.6673, 0.6087], ["O", 0.559, 0.4481, 0.8666], ["O", 0.1915, 0.858, 0.6076], ["O", 0.3246, 0.5339, 0.9204], ["Nb", 0.6854, 0.2198, 0.7427], ["O", 0.8295, 0.9505, 0.8587], ["O", 0.1559, 0.8406, 0.9663], ["O", 0.6275, 0.655, 0.9157], ["Nb", 0.2818, 0.9771, 0.6397], ["O", 0.0016, 0.5871, 0.8657], ["O", 0.5805, 0.7379, 0.8589], ["O", 0.0136, 0.3723, 0.6499], ["O", 0.3792, 0.4688, 0.81], ["Nb", 0.7279, 0.5359, 0.7854], ["O", 0.4798, 0.1142, 0.9084], ["O", 0.0147, 0.3461, 0.7128], ["O", 0.7446, 0.3328, 0.7125], ["O", 0.9142, 0.1108, 0.6673], ["O", 0.229, 0.4, 0.7532], ["O", 0.2969, 0.8322, 0.8585], ["O", 0.9102, 0.6924, 0.7707], ["O", 0.6955, 0.3558, 0.6104], ["Nb", 0.468, 0.8133, 0.6313], ["O", 0.4859, 0.0846, 0.7465], ["O", 0.8235, 0.1506, 0.9645], ["O", 0.8487, 0.5027, 0.9208], ["O", 0.9931, 0.5104, 0.6063], ["Nb", 0.3676, 0.388, 0.7759], ["Al", 0.1314, 0.7647, 0.8761], ["Nb", 0.8536, 0.2222, 0.6911], ["Nb", 0.501, 0.1804, 0.9455], ["O", 0.5035, 0.0301, 0.9658], ["Nb", 0.7082, 0.5679, 0.9356], ["O", 0.8986, 0.7464, 0.9235], ["Nb", 0.5087, 0.5619, 0.8449], ["O", 0.5357, 0.5307, 0.9638], ["O", 0.0768, 0.8917, 0.8698], ["Al", 0.0511, 0.7439, 0.7422], ["O", 0.4131, 0.164, 0.6567], ["Al", 0.1612, 0.3756, 0.9287], ["O", 0.5024, 0.9852, 0.6084], ["Al", 0.9651, 0.7525, 0.6761], ["O", 0.5605, 0.3678, 0.9202], ["O", 0.574, 0.4844, 0.6569], ["Al", 0.0567, 0.818, 0.795], ["O", 0.1642, 0.3405, 0.606], ["Al", 0.9194, 0.4507, 0.8926], ["O", 0.6608, 0.597, 0.8158], ["Nb", 0.0041, 0.9844, 0.8487], ["Nb", 0.5667, 0.2875, 0.8833], ["O", 0.0026, 0.3626, 0.8476], ["O", 0.0853, 0.5993, 0.7426], ["O", 0.1486, 0.7288, 0.9112], ["O", 0.0813, 0.4705, 0.7931], ["Al", 0.3582, 0.044, 0.7729], ["Nb", 0.0242, 0.2083, 0.6345], ["O", 0.0158, 0.5383, 0.965], ["Nb", 0.0002, 0.5113, 0.8249], ["O", 0.3623, 0.8672, 0.6553], ["O", 0.4188, 0.0002, 0.8041], ["Al", 0.8231, 0.003, 0.9466], ["Nb", 0.4802, 0.695, 0.9345], ["O", 0.6739, 0.3603, 0.768], ["O", 0.3364, 0.1619, 0.6085], ["O", 0.8631, 0.1884, 0.6093], ["O", 0.793, 0.9986, 0.9113], ["O", 0.2351, 0.2825, 0.6522], ["O", 0.3442, 0.1711, 0.9646], ["O", 0.3593, 0.6969, 0.9654], ["O", 0.6622, 0.3356, 0.966], ["O", 0.3124, 0.491, 0.8602], ["O", 0.5136, 0.8256, 0.9074], ["O", 0.0961, 0.7122, 0.8162], ["O", 0.01, 0.0439, 0.6104], ["O", 0.9134, 0.5827, 0.6587], ["O", 0.5565, 0.5159, 0.764], ["O", 0.5369, 0.7243, 0.6548], ["O", 0.1711, 0.2576, 0.9032], ["O", 0.4895, 0.4856, 0.6086], ["O", 0.0025, 0.9249, 0.8116], ["Nb", 0.0248, 0.6951, 0.9406], ["O", 0.8306, 0.6497, 0.969], ["O", 0.1575, 0.3385, 0.9635], ["Nb", 0.0577, 0.421, 0.753], ["O", 0.7333, 0.0905, 0.7168], ["O", 0.1766, 0.8913, 0.7655], ["O", 0.7469, 0.2559, 0.6614], ["O", 0.6662, 0.8428, 0.964], ["Al", 0.676, 0.9149, 0.8829], ["Nb", 0.8652, 0.4186, 0.6382], ["O", 0.6455, 0.8156, 0.6087], ["O", 0.8184, 0.7714, 0.6625], ["O", 0.0015, 0.7714, 0.7106], ["Nb", 0.6746, 0.6686, 0.6385], ["O", 0.7483, 0.3252, 0.8768], ["O", 0.8185, 0.4646, 0.8128], ["O", 0.8696, 0.2706, 0.7614], ["O", 0.6097, 0.0043, 0.8579], ["O", 0.4449, 0.1616, 0.8542], ["O", 0.127, 0.1873, 0.8467], ["Nb", 0.41, 0.3216, 0.6397], ["O", 0.0416, 0.395, 0.9033], ["Nb", 0.4472, 0.9921, 0.843], ["O", 0.119, 0.9059, 0.6595], ["O", 0.3383, 0.6739, 0.6073], ["O", 0.3399, 0.202, 0.7769], ["O", 0.969, 0.9955, 0.964]]}, "structure_after_r2scan": {"lattice_angstrom": [[9.228, 5.328, 0.0], [-9.228, 5.328, 0.0], [0.0, 0.0, 47.715]], "sites_fractional": [["Si", 0.9986, 0.4992, 0.5737], ["Si", 0.1683, 0.8349, 0.5742], ["Si", 0.0013, 0.0049, 0.5759], ["Si", 0.166, 0.3339, 0.5729], ["Si", 0.3316, 0.6642, 0.5725], ["Si", 0.3331, 0.1648, 0.5736], ["Si", 0.4969, 0.4953, 0.5745], ["Si", 0.6649, 0.83, 0.574], ["Si", 0.5021, 0.9984, 0.5742], ["Si", 0.6707, 0.3347, 0.576], ["Si", 0.8279, 0.6652, 0.5752], ["Si", 0.8376, 0.1692, 0.5751], ["C", 0.1661, 0.6671, 0.5613], ["C", 0.3354, 0.9998, 0.5611], ["C", 0.1675, 0.1663, 0.5609], ["C", 0.3337, 0.4995, 0.5607], ["C", 0.4998, 0.8319, 0.5607], ["C", 0.5016, 0.3315, 0.5619], ["C", 0.6632, 0.6639, 0.5611], ["C", 0.8324, 0.9991, 0.5622], ["C", 0.6686, 0.1669, 0.5625], ["C", 0.8325, 0.5016, 0.5614], ["C", 0.9987, 0.8342, 0.5632], ["C", 0.9998, 0.3339, 0.5602], ["Si", 0.1663, 0.6666, 0.5215], ["Si", 0.3339, 0.0001, 0.5215], ["Si", 0.1665, 0.1661, 0.5215], ["Si", 0.3336, 0.4999, 0.5213], ["Si", 0.5002, 0.8331, 0.5213], ["Si", 0.5007, 0.3331, 0.5219], ["Si", 0.6658, 0.6659, 0.5216], ["Si", 0.8333, 0.9999, 0.522], ["Si", 0.6672, 0.167, 0.5221], ["Si", 0.8327, 0.5001, 0.5218], ["Si", 0.9995, 0.8335, 0.5223], ["Si", 0.9995, 0.3331, 0.5213], ["C", 0.1667, 0.5, 0.5085], ["C", 0.3333, 0.8333, 0.5085], ["C", 0.1667, 1.0, 0.5085], ["C", 0.3333, 0.3333, 0.5085], ["C", 0.5, 0.6667, 0.5085], ["C", 0.5, 0.1667, 0.5085], ["C", 0.6667, 0.5, 0.5085], ["C", 0.8333, 0.8333, 0.5085], ["C", 0.6667, 1.0, 0.5085], ["C", 0.8333, 0.3333, 0.5085], ["C", 0.0, 0.6667, 0.5085], ["C", 0.0, 0.1667, 0.5085], ["Si", 0.1667, 0.5, 0.4688], ["Si", 0.3333, 0.8333, 0.4688], ["Si", 0.1667, 1.0, 0.4688], ["Si", 0.3333, 0.3333, 0.4688], ["Si", 0.5, 0.6667, 0.4688], ["Si", 0.5, 0.1667, 0.4688], ["Si", 0.6667, 0.5, 0.4688], ["Si", 0.8333, 0.8333, 0.4688], ["Si", 0.6667, 1.0, 0.4688], ["Si", 0.8333, 0.3333, 0.4688], ["Si", 0.0, 0.6667, 0.4688], ["Si", 0.0, 0.1667, 0.4688], ["C", 0.1667, 0.6667, 0.4556], ["C", 0.3333, 0.0, 0.4556], ["C", 0.1667, 0.1667, 0.4556], ["C", 0.3333, 0.5, 0.4556], ["C", 0.5, 0.8333, 0.4556], ["C", 0.5, 0.3333, 0.4556], ["C", 0.6667, 0.6667, 0.4556], ["C", 0.8333, 0.0, 0.4556], ["C", 0.6667, 0.1667, 0.4556], ["C", 0.8333, 0.5, 0.4556], ["C", 0.0, 0.8333, 0.4556], ["C", 0.0, 0.3333, 0.4556], ["Si", 0.1667, 0.6667, 0.416], ["Si", 0.3333, 0.0, 0.416], ["Si", 0.1667, 0.1667, 0.416], ["Si", 0.3333, 0.5, 0.416], ["Si", 0.5, 0.8333, 0.416], ["Si", 0.5, 0.3333, 0.416], ["Si", 0.6667, 0.6667, 0.416], ["Si", 0.8333, 0.0, 0.416], ["Si", 0.6667, 0.1667, 0.416], ["Si", 0.8333, 0.5, 0.416], ["Si", 0.0, 0.8333, 0.416], ["Si", 0.0, 0.3333, 0.416], ["C", 1.0, 0.5, 0.4029], ["C", 0.1667, 0.8333, 0.4029], ["C", 0.0, 0.0, 0.4029], ["C", 0.1667, 0.3333, 0.4029], ["C", 0.3333, 0.6667, 0.4029], ["C", 0.3333, 0.1667, 0.4029], ["C", 0.5, 0.5, 0.4029], ["C", 0.6667, 0.8333, 0.4029], ["C", 0.5, 1.0, 0.4029], ["C", 0.6667, 0.3333, 0.4029], ["C", 0.8333, 0.6667, 0.4029], ["C", 0.8333, 0.1667, 0.4029], ["Si", 1.0, 0.5, 0.3633], ["Si", 0.1667, 0.8333, 0.3633], ["Si", 0.0, 0.0, 0.3633], ["Si", 0.1667, 0.3333, 0.3633], ["Si", 0.3333, 0.6667, 0.3633], ["Si", 0.3333, 0.1667, 0.3633], ["Si", 0.5, 0.5, 0.3633], ["Si", 0.6667, 0.8333, 0.3633], ["Si", 0.5, 1.0, 0.3633], ["Si", 0.6667, 0.3333, 0.3633], ["Si", 0.8333, 0.6667, 0.3633], ["Si", 0.8333, 0.1667, 0.3633], ["C", 0.1667, 0.6667, 0.35], ["C", 0.3333, 0.0, 0.35], ["C", 0.1667, 0.1667, 0.35], ["C", 0.3333, 0.5, 0.35], ["C", 0.5, 0.8333, 0.35], ["C", 0.5, 0.3333, 0.35], ["C", 0.6667, 0.6667, 0.35], ["C", 0.8333, 0.0, 0.35], ["C", 0.6667, 0.1667, 0.35], ["C", 0.8333, 0.5, 0.35], ["C", 0.0, 0.8333, 0.35], ["C", 0.0, 0.3333, 0.35], ["H", 0.1667, 0.6667, 0.3276], ["H", 0.3333, 0.0, 0.3276], ["H", 0.1667, 0.1667, 0.3276], ["H", 0.3333, 0.5, 0.3276], ["H", 0.5, 0.8333, 0.3276], ["H", 0.5, 0.3333, 0.3276], ["H", 0.6667, 0.6667, 0.3276], ["H", 0.8333, 0.0, 0.3276], ["H", 0.6667, 0.1667, 0.3276], ["H", 0.8333, 0.5, 0.3276], ["H", 0.0, 0.8333, 0.3276], ["H", 0.0, 0.3333, 0.3276], ["Si", 0.0033, 0.5026, 1.0], ["Si", 0.1656, 0.8332, 0.0004], ["Si", 0.9949, 0.9985, 0.9984], ["Si", 0.1653, 0.3335, 0.9986], ["Si", 0.338, 0.6693, 0.9996], ["Si", 0.3309, 0.1671, 0.0012], ["Si", 0.5046, 0.5039, 0.9988], ["Si", 0.6691, 0.8358, 0.9992], ["Si", 0.5018, 0.0027, 0.0012], ["Si", 0.6676, 0.3341, 0.0013], ["Si", 0.8328, 0.6641, 0.0023], ["Si", 0.8331, 0.1651, 0.9989], ["C", 0.1705, 0.6687, 0.013], ["C", 0.3327, 0.0004, 0.0132], ["C", 0.1642, 0.1658, 0.0122], ["C", 0.335, 0.5001, 0.012], ["C", 0.5025, 0.8361, 0.0129], ["C", 0.4998, 0.3351, 0.013], ["C", 0.6674, 0.6688, 0.0133], ["C", 0.8325, 0.0001, 0.0135], ["C", 0.6684, 0.1682, 0.0134], ["C", 0.8347, 0.4983, 0.0141], ["C", 0.9997, 0.8341, 0.013], ["C", 0.9998, 0.3339, 0.0122], ["Si", 0.1676, 0.6668, 0.0526], ["Si", 0.3329, 0.9997, 0.0529], ["Si", 0.1656, 0.1663, 0.0522], ["Si", 0.3336, 0.4997, 0.052], ["Si", 0.5008, 0.834, 0.0526], ["Si", 0.4997, 0.3341, 0.0527], ["Si", 0.6665, 0.6674, 0.0527], ["Si", 0.833, 0.9997, 0.0525], ["Si", 0.6675, 0.1669, 0.0528], ["Si", 0.8336, 0.499, 0.0532], ["Si", 0.9998, 0.8339, 0.0526], ["Si", 0.9998, 0.3332, 0.0521], ["C", 0.1667, 0.5, 0.0658], ["C", 0.3333, 0.8333, 0.0658], ["C", 0.1667, 1.0, 0.0658], ["C", 0.3333, 0.3333, 0.0658], ["C", 0.5, 0.6667, 0.0658], ["C", 0.5, 0.1667, 0.0658], ["C", 0.6667, 0.5, 0.0658], ["C", 0.8333, 0.8333, 0.0658], ["C", 0.6667, 1.0, 0.0658], ["C", 0.8333, 0.3333, 0.0658], ["C", 0.0, 0.6667, 0.0658], ["C", 0.0, 0.1667, 0.0658], ["Si", 0.1667, 0.5, 0.1055], ["Si", 0.3333, 0.8333, 0.1055], ["Si", 0.1667, 1.0, 0.1055], ["Si", 0.3333, 0.3333, 0.1055], ["Si", 0.5, 0.6667, 0.1055], ["Si", 0.5, 0.1667, 0.1055], ["Si", 0.6667, 0.5, 0.1055], ["Si", 0.8333, 0.8333, 0.1055], ["Si", 0.6667, 1.0, 0.1055], ["Si", 0.8333, 0.3333, 0.1055], ["Si", 0.0, 0.6667, 0.1055], ["Si", 0.0, 0.1667, 0.1055], ["C", 0.1667, 0.6667, 0.1188], ["C", 0.3333, 0.0, 0.1188], ["C", 0.1667, 0.1667, 0.1188], ["C", 0.3333, 0.5, 0.1188], ["C", 0.5, 0.8333, 0.1188], ["C", 0.5, 0.3333, 0.1188], ["C", 0.6667, 0.6667, 0.1188], ["C", 0.8333, 0.0, 0.1188], ["C", 0.6667, 0.1667, 0.1188], ["C", 0.8333, 0.5, 0.1188], ["C", 0.0, 0.8333, 0.1188], ["C", 0.0, 0.3333, 0.1188], ["Si", 0.1667, 0.6667, 0.1583], ["Si", 0.3333, 0.0, 0.1583], ["Si", 0.1667, 0.1667, 0.1583], ["Si", 0.3333, 0.5, 0.1583], ["Si", 0.5, 0.8333, 0.1583], ["Si", 0.5, 0.3333, 0.1583], ["Si", 0.6667, 0.6667, 0.1583], ["Si", 0.8333, 0.0, 0.1583], ["Si", 0.6667, 0.1667, 0.1583], ["Si", 0.8333, 0.5, 0.1583], ["Si", 0.0, 0.8333, 0.1583], ["Si", 0.0, 0.3333, 0.1583], ["C", 1.0, 0.5, 0.1714], ["C", 0.1667, 0.8333, 0.1714], ["C", 0.0, 0.0, 0.1714], ["C", 0.1667, 0.3333, 0.1714], ["C", 0.3333, 0.6667, 0.1714], ["C", 0.3333, 0.1667, 0.1714], ["C", 0.5, 0.5, 0.1714], ["C", 0.6667, 0.8333, 0.1714], ["C", 0.5, 1.0, 0.1714], ["C", 0.6667, 0.3333, 0.1714], ["C", 0.8333, 0.6667, 0.1714], ["C", 0.8333, 0.1667, 0.1714], ["Si", 1.0, 0.5, 0.2111], ["Si", 0.1667, 0.8333, 0.2111], ["Si", 0.0, 0.0, 0.2111], ["Si", 0.1667, 0.3333, 0.2111], ["Si", 0.3333, 0.6667, 0.2111], ["Si", 0.3333, 0.1667, 0.2111], ["Si", 0.5, 0.5, 0.2111], ["Si", 0.6667, 0.8333, 0.2111], ["Si", 0.5, 1.0, 0.2111], ["Si", 0.6667, 0.3333, 0.2111], ["Si", 0.8333, 0.6667, 0.2111], ["Si", 0.8333, 0.1667, 0.2111], ["C", 0.1667, 0.6667, 0.2243], ["C", 0.3333, 0.0, 0.2243], ["C", 0.1667, 0.1667, 0.2243], ["C", 0.3333, 0.5, 0.2243], ["C", 0.5, 0.8333, 0.2243], ["C", 0.5, 0.3333, 0.2243], ["C", 0.6667, 0.6667, 0.2243], ["C", 0.8333, 0.0, 0.2243], ["C", 0.6667, 0.1667, 0.2243], ["C", 0.8333, 0.5, 0.2243], ["C", 0.0, 0.8333, 0.2243], ["C", 0.0, 0.3333, 0.2243], ["H", 0.1667, 0.6667, 0.2467], ["H", 0.3333, 0.0, 0.2467], ["H", 0.1667, 0.1667, 0.2467], ["H", 0.3333, 0.5, 0.2467], ["H", 0.5, 0.8333, 0.2467], ["H", 0.5, 0.3333, 0.2467], ["H", 0.6667, 0.6667, 0.2467], ["H", 0.8333, 0.0, 0.2467], ["H", 0.6667, 0.1667, 0.2467], ["H", 0.8333, 0.5, 0.2467], ["H", 0.0, 0.8333, 0.2467], ["H", 0.0, 0.3333, 0.2467], ["Nb", 0.0969, 0.2509, 0.8745], ["O", 0.7985, 0.6598, 0.6093], ["O", 0.5197, 0.3843, 0.8667], ["O", 0.1844, 0.8486, 0.6085], ["O", 0.3249, 0.5104, 0.9206], ["Nb", 0.653, 0.1301, 0.7416], ["O", 0.786, 0.8325, 0.8671], ["O", 0.1557, 0.8276, 0.9659], ["O", 0.631, 0.6236, 0.9163], ["Nb", 0.2731, 0.9569, 0.6414], ["O", 0.9957, 0.5249, 0.8672], ["O", 0.5196, 0.6534, 0.8466], ["O", 0.0019, 0.346, 0.6518], ["O", 0.33, 0.3668, 0.8061], ["Nb", 0.6926, 0.4384, 0.7848], ["O", 0.4391, 0.08, 0.9103], ["O", 0.9812, 0.2824, 0.7124], ["O", 0.7064, 0.2632, 0.7151], ["O", 0.9027, 0.0759, 0.6644], ["O", 0.1866, 0.3028, 0.7519], ["O", 0.2993, 0.7736, 0.8593], ["O", 0.8777, 0.6034, 0.7715], ["O", 0.6873, 0.3419, 0.6104], ["Nb", 0.4718, 0.8069, 0.6307], ["O", 0.4541, 0.9944, 0.746], ["O", 0.8236, 0.1461, 0.9653], ["O", 0.8516, 0.4744, 0.9217], ["O", 0.9896, 0.4957, 0.6074], ["Nb", 0.3326, 0.2909, 0.7724], ["Al", 0.1318, 0.7015, 0.876], ["Nb", 0.8298, 0.1714, 0.6888], ["Nb", 0.4881, 0.1667, 0.9461], ["O", 0.5036, 0.0249, 0.9664], ["Nb", 0.7151, 0.5401, 0.9356], ["O", 0.9057, 0.7199, 0.9222], ["Nb", 0.4535, 0.4729, 0.8404], ["O", 0.5288, 0.5221, 0.9641], ["O", 0.0664, 0.8202, 0.8698], ["Al", 0.0211, 0.6618, 0.7433], ["O", 0.3981, 0.1462, 0.6577], ["Al", 0.1648, 0.3514, 0.9298], ["O", 0.5005, 0.9785, 0.6088], ["Al", 0.9535, 0.7125, 0.6772], ["O", 0.5646, 0.3409, 0.9194], ["O", 0.5638, 0.4662, 0.6573], ["Al", 0.0203, 0.7273, 0.7964], ["O", 0.1633, 0.3326, 0.6066], ["Al", 0.9048, 0.3972, 0.8948], ["O", 0.6107, 0.487, 0.8134], ["Nb", 0.9595, 0.8836, 0.8515], ["Nb", 0.543, 0.2364, 0.8831], ["O", 0.9589, 0.2826, 0.8518], ["O", 0.0531, 0.5161, 0.7453], ["O", 0.156, 0.6908, 0.9121], ["O", 0.0418, 0.375, 0.7945], ["Al", 0.3299, 0.9534, 0.7733], ["Nb", 0.023, 0.1954, 0.634], ["O", 0.0144, 0.524, 0.966], ["Nb", 0.9728, 0.4306, 0.8268], ["O", 0.3632, 0.8558, 0.6557], ["O", 0.4067, 0.9245, 0.8039], ["Al", 0.8284, 0.0014, 0.9477], ["Nb", 0.4819, 0.6623, 0.9366], ["O", 0.6399, 0.2551, 0.7722], ["O", 0.3329, 0.158, 0.6085], ["O", 0.8592, 0.1844, 0.6095], ["O", 0.8186, 0.0126, 0.9115], ["O", 0.2266, 0.2676, 0.6532], ["O", 0.3387, 0.1652, 0.9658], ["O", 0.364, 0.6803, 0.9657], ["O", 0.6538, 0.3306, 0.9663], ["O", 0.2606, 0.3976, 0.858], ["O", 0.5334, 0.8004, 0.9093], ["O", 0.0735, 0.6306, 0.8173], ["O", 0.0067, 0.0334, 0.61], ["O", 0.8972, 0.5454, 0.6592], ["O", 0.5236, 0.4148, 0.7613], ["O", 0.5385, 0.7171, 0.655], ["O", 0.1736, 0.2227, 0.907], ["O", 0.4894, 0.4815, 0.6092], ["O", 0.9557, 0.8238, 0.8144], ["Nb", 0.0334, 0.6763, 0.9404], ["O", 0.829, 0.6401, 0.9685], ["O", 0.1606, 0.331, 0.965], ["Nb", 0.0235, 0.3352, 0.7544], ["O", 0.7079, 0.0243, 0.7128], ["O", 0.1458, 0.8036, 0.7677], ["O", 0.7312, 0.2237, 0.6608], ["O", 0.6711, 0.8384, 0.9642], ["Al", 0.6888, 0.8999, 0.8875], ["Nb", 0.8529, 0.388, 0.6373], ["O", 0.6466, 0.8122, 0.6089], ["O", 0.8087, 0.7372, 0.6645], ["O", 0.983, 0.7058, 0.7119], ["Nb", 0.6678, 0.6518, 0.6386], ["O", 0.7277, 0.2748, 0.8813], ["O", 0.7931, 0.3902, 0.8155], ["O", 0.8373, 0.1767, 0.7604], ["O", 0.6185, 0.9581, 0.8585], ["O", 0.4417, 0.0939, 0.8536], ["O", 0.0655, 0.0857, 0.853], ["Nb", 0.401, 0.3063, 0.6397], ["O", 0.0285, 0.3438, 0.906], ["Nb", 0.4487, 0.9288, 0.8425], ["O", 0.1128, 0.8714, 0.6626], ["O", 0.3363, 0.6664, 0.6078], ["O", 0.3033, 0.1064, 0.7768], ["O", 0.9727, 0.9931, 0.9648]]}, "definitions": "The barrier for holes is the channel's valence edge less the insulator's, and that for electrons is the insulator's conduction edge less the channel's. By our own rule, the glass's valence edge passes over one filled level for every 20 anions, which in oxides usually puts it 0.2 to 0.7 eV under the highest, and with nitrogen can put it further. Its conduction edge passes over up to as many empty levels that are spread over fewer than ten atoms.", "run_times": ["r²SCAN and HSE06 on the channel's crystal (8 atoms): 8 s on 16 vCPUs (Intel Xeon).", "melt, quench and vibrations of the glass with PET-MAD, 6 runs (96 atoms): 1,932 to 2,363 s each on 4 vCPUs (AMD EPYC).", "r²SCAN relaxation of the glass in the DFT code, 6 runs (96 atoms): 235 to 810 s each on 16 vCPUs (AMD EPYC, Intel Xeon).", "levels of the glass in the DFT code, once with HSE06 and twice with dielectric-dependent PBE0, 6 runs (96 atoms): 204 to 432 s each on 16 vCPUs (AMD EPYC, Intel Xeon).", "melt and quench of the insulator on the channel with PET-MAD, 10 runs (276 atoms): 1,043 to 2,283 s each on 16 vCPUs (AMD EPYC).", "r²SCAN relaxation of the stack in the DFT code, 10 runs (372 atoms): 255 to 457 s each on 16 vCPUs (AMD EPYC, Intel Xeon)."]}